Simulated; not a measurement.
{"formula": "La2Os2Cl", "space_group": "P6_3/mmc", "property": "plasma frequency and Fermi velocity", "method": {"name": "r²SCAN+rVV10", "program": "The DFT code and BoltzTraP2 26.3.1", "known_error": "In our tests on 28 metals, its plasma frequencies missed the measured ones by 13% in the median and were mostly too high, most of all in the magnets Fe and FeSn, at 1.7 and 2.6 times the measured."}, "notes": ["BoltzTraP2 interpolated the bands from 480 irreducible k-points. The sums over the Fermi surface are at 300 K, without spin–orbit coupling. The plasma frequency is Drude's, unscreened. All electrons are taken to have one mean free path λ, which isn't calculated. Correlations that make electrons heavier are left out."], "values": {"plasma_frequency_eV": 2.88, "rms_fermi_velocity_1e5_m_per_s": 3.64, "resistivity_times_mean_free_path_1e-16_ohm_m2": 22.9, "lowest_plasma_frequency_eV": 0.9, "highest_plasma_frequency_eV": 3.47, "resistivity_times_mean_free_path_along_best_axis_1e-16_ohm_m2": 16.1, "resistivity_times_mean_free_path_along_worst_axis_1e-16_ohm_m2": 146}, "structure": {"cell": {"a": 4.226, "c": 16.741}, "sites": [["La", "4e", 0, 0, 0.1196], ["Os", "4f", "1/3", "2/3", 0.513], ["Cl", "2c", "1/3", "2/3", 0.25]], "relaxed_in": "r²SCAN+rVV10", "starting_structure": "a calculated one, made by putting other elements into a structure from the Materials Project or the Crystallography Open Database and relaxing it with the learned potential PET-OMat"}, "ground_state": {"method": "r²SCAN+rVV10", "program": "dft", "energy_above_hull_meV_per_atom": 0, "magnetic_order": "none"}, "notes_on_the_results": {"notes": ["The plasma frequency is 3.47 eV in the ab plane and 0.90 along c, with a root mean square of 2.88. On their own k-mesh, these sums have 0.62 states per eV and atom at the Fermi level.", "The resistivity times λ is 16.1 × 10⁻¹⁶ Ω m² in the ab plane and 146 along c, with a harmonic mean of 22.9."]}, "run_times": {"this_property": ["r²SCAN+rVV10 single point with band energies (10 atoms, 243 k-points, bands at 32 k-points): 10 s on 4 vCPUs (AMD EPYC).", "r²SCAN+rVV10 single point with band energies, 6 runs (10 atoms, 243 k-points): from 8 s (bands at 90 k-points) to 29 s (bands at 320 k-points) on 16 vCPUs, summing to 1.7 min.", "BoltzTraP2, band interpolation and Boltzmann transport, 4 runs (10 atoms): from 3 s (7 bands, 32 irreducible k-points) to 5 s (9 bands, 480 irreducible k-points) on 4 vCPUs (Intel Xeon), summing to 15 s.", "Together these used 29 vCPU-minutes."]}}